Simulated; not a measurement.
{"formula": "EuY2Te4", "space_group": "P2/m", "property": "Mössbauer parameters", "of": {"nucleus": "151Eu"}, "method": {"name": "r²SCAN+rVV10", "program": "dft", "known_error": "In our tests its isomer shifts missed 26 measured ones by 1.3 mm/s on average, of a range of 14."}, "notes": ["The parameters are for atoms at rest. Velocities are for the γ ray of 21.54 keV. The coupling is eQVzz, for the ground level's tabulated quadrupole moment Q of +903 mb (Stone, IAEA, INDC(NDS)-0833, 2021).", "The isomer shift is against EuF₃, from the density at the nucleus by a straight line that is fitted to the measured shifts of 26 sites. It spreads the shifts of Eu(II) about half as widely again as they are measured. For Eu(III) it has held only in oxides and a fluoride. Beside Cl and Br, r²SCAN left that ion partly divalent, and its shift 4 mm/s too low. We haven't compared this nucleus's calculated couplings with measured ones.", "Spin–orbit coupling is left out, which can move the gradients at and beside Eu and Te. In our tests it moved some heavy elements' by next to nothing, and Bi's in Bi₂Se₃ by over half.", "The gradients are those of the magnetic state, whose order, uneven filling of the orbitals or slight distortion can give a site a gradient or an asymmetry that the structure's symmetry forbids.", "In a metal, Eu that is really trivalent or of intermediate valence can come out too nearly divalent, with a shift that is several mm/s too low.", "The remaining notes are on the crystal's structure and ground state.", "r²SCAN can make the volume of a compound of divalent Eu 5% too small."], "caution": "The crystal's structure or ground state is in some doubt; see the notes after the results.", "structure": {"cell": {"a": 7.529, "b": 4.408, "c": 7.816, "beta": 108.11}, "sites": [["Eu", "1a", 0, 0, 0], ["Y", "1f", 0, 0.5, 0.5], ["Y", "1g", 0.5, 0, 0.5], ["Te", "2m", 0.2471, 0, 0.7346], ["Te", "2n", 0.2621, 0.5, 0.2593]], "relaxed_in": "r²SCAN+rVV10", "starting_structure": "a calculated one, made by putting other elements into a structure from the Materials Project or the Crystallography Open Database and relaxing it with the learned potential PET-OMat"}, "values": {"sites": {"Eu": {"isomer_shift_mm_per_s": -11.6, "quadrupole_coupling_mm_per_s": -5.87, "Vzz_1e21_V_per_m2": -4.67, "asymmetry": 0.27, "Vzz_axis": "towards a neighbouring Te"}}}, "ground_state": {"method": "r²SCAN+rVV10", "program": "dft", "energy_above_hull_meV_per_atom": 10, "magnetic_order": "ferromagnetic", "kind_of_order_is_decided_in_this_method": false}, "notes_on_the_results": {"notes": ["No hyperfine field is given, since in our tests at Eu and Gd its contact part was 3 to 8 times the whole measured field.", "The remaining notes are on the crystal's structure and ground state.", "Another structure of this formula, one built by analogy with a form of BaY₂Te₄, in space group Pnma, lies 6 meV per atom below the crystal.", "The magnetic order is undecided, since the lowest states are too close to rank with confidence.", "r²SCAN puts europium's filled 4f states too high, which often closes a gap, and then makes its magnetic order unreliable. In that functional the crystal's electrons nearly fill whole bands, so the real one may well be a semiconductor.", "Spin–orbit coupling takes the ground state's density of states at the Fermi level from 0.16 to 0.61 per eV per atom. So large a change may come from a sharp peak, and is then unreliable.", "r²SCAN+rVV10 can choose the wrong magnetic order in a metal."]}, "run_times": {"this_property": ["r²SCAN+rVV10 single point with electric field gradients, 2 runs (7 atoms, spin-polarised): 2.0 min (770 k-points) and 3.4 min (1,620 k-points) on 16 vCPUs (Intel Xeon)."]}}